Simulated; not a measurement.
{"film": "TiSi2", "face": "C54-TiSi₂(131)", "precursor": "TiF4", "co_reactants": ["Si3H8"], "about": "A calculated cycle of thermal atomic layer deposition (ALD), in growth on one face of the film itself, so it says nothing of nucleation on another material. Its values are calculated, and use a measurement only where they say so. The precursor and the process may never have been tried, and volatility wasn't calculated. * marks an adsorbed species, (g) a gas and (s) a solid. Formulas show which atoms are joined, and no multiple bonds.", "caveat": "In rev-vdW-DF2's tests of this slab with Cl, CO and an adatom, a finer k-mesh than the energies' moved an energy of adsorption by up to 0.01 eV (0.8%), a wider cell (where the site was the same) by 0.008 eV (0.5%), and more held layers by 0.01 eV (0.7%), where the percentages are of those energies' mean size. By rev-vdW-DF2's static energies this ending would take up more Si even at the film's Si-poor limit, so a lone fragment here binds to a face that would probably be partly covered. The film is taken to be this form of the crystal, though it may grow in another, or be amorphous.", "series": ["Thermal ALD on C54-TiSi₂(131) with Si3H8, in which the metal's precursor changes", "Thermal ALD on C54-TiSi₂(131) from TiF4, in which the co-reactant changes", "Thermal ALD from TiF4 and Si3H8, in which the film or its face changes"], "conditions": "TiF4 at 10 Pa for 2 s, then Si3H8 at 100 Pa for 10 s, each followed by 5 s in vacuum.", "method": {"slab": "The slab was cut from the crystal at rev-vdW-DF2's lattice (a = 4.805, b = 8.267, c = 8.541 Å), and is 7.5 Å thick, with its lowest 50% of atoms held and Si and Ti outermost. In rev-vdW-DF2 its surface energy is 10% above that of the lowest face that was tried, (111), at chemical potentials midway between those of the film's equilibria with its two neighbouring solids.", "dft": "Plane-wave PAW DFT in our DFT code. Each adsorbed fragment and each step was calculated alone on a slab about 11 to 14 Å wide. Learned potentials proposed poses and paths, and rev-vdW-DF2 gave the structures and the adsorbates' harmonic vibrations. r²SCAN+rVV10, optB88-vdW and RPBE are single points on those. optB88-vdW is close kin to rev-vdW-DF2, so their agreement shows little. RPBE has no dispersion, and can leave a molecule unbound on those structures, which acts as a false barrier to its landing, so its kinetics means little for bulky precursors.", "network": "The steps were listed by rule: the loss of each ligand, the scissions of small fragments, chosen transfers of H and of ligands, and the ways to volatile products. A step outside that list may be faster. A metal complex or silane that any of our cycles doses is taken only in the pose in which it lands, even where a step makes it on the face. Some have a form that is lower by 0.2 to about 2 eV, so such a step can be far too slow.", "rates": "Harmonic transition-state theory, on the adsorbates' own modes less a saddle's lowest, with those under 50 cm⁻¹ raised to that, and ideal gases with their full entropy. There's no tunnelling, and equivalent paths count once. Diffusion and a molecule's landing in its adsorbed state are assumed to have no barrier. An atom joins or leaves a solid, with no barrier, as a bare adatom. On a flat face a lone one usually lies well above the solid, so the last ligand may leave more easily at a real step or island. A metal atom can also do so with one of the face's O, as at a kink, and in a further run with one halogen. Either can give etching, which may or may not be real. Where DFT's layers of a compound film's own elements, or of Al or Zn, gather into islands, atoms also pass straight between those and the solids, which can speed etching as well as growth, though a step's values are a lone adatom's. Other atoms first have to leave theirs.", "simulation": "Our own mean-field rate equations, with 15 sites a nm² and nothing fitted to measurements, ran from the clean face for up to 100 cycles. Residues can go on building up for thousands, so even a growth that isn't marked as still changing may later fall, or stop. By-products never return, one with a metal, Si or B but no C or H leaves no faster than its vapour pressure in that functional allows (where it isn't also a reactant, and the calculated solids and 100 Pa of O2 can make it up; RPBE's is often many powers of ten above the others', and can give false etching), and the face keeps its structure. In a cycle, residues stay on top and block the face, and a solid that their chemical potentials favour is only noted. The precursor was also run by itself, on the steps that all its cycles on this face share, and once more with its metal's carbides, nitrides, oxides and phosphides free to grow and one atomic layer of the film within reach. Any carbon of its own can also become graphite, with no barrier, in a third such run, and in no other. In those three its own O, and its N except on a nitride, are crowded as its other fragments are. No other solid has a surface of its own, so the model can miss the growth of an oxide that ends a real window. The cycles ended sooner only where they repeated exactly, or were very slow to integrate. Any others are marked as still changing if their deposit varied by over 5% plus 0.005 atoms a nm² in the last 30, unless they swing. A swing's mean can depend on the time steps. The metal and each calculated compound of the film's two elements can grow, with no barrier to nucleation or to mixing, though a bare metal atom reaches a compound only through its pure solid, and one atomic layer of the earlier film can react in each cycle, or in the whole of a reactant's run by itself. Many windows rest on that depth. Si or B that nothing takes up stays adsorbed, so its dose limits itself by assumption. Bare foreign adatoms that are under 1e-20 a site name no solid, unless the face also holds islands of them, or bare carbon chains.", "crowding": "A fragment's binding weakens as in DFT's layers of it, or of one with the same two or more atoms other than H, and steeply beyond the densest, which a small cell can make too sharp for a large ligand. Any other, and NH3, is raised by the layer's spreading pressure times its van der Waals footprint, and if it's volatile by at most its binding. Any attraction in DFT's layers is left out, unless single atoms gather into islands. A gas with a calculated vapour pressure counts as volatile above 1e-4 Pa, a sharp switch that can itself start or stop the growth. Only this cycle's own layers lend their curves, so another cycle on this face may crowd the same fragment differently. A molecule that may lie on top of the layer takes almost no room, so one that evaporates slowly can pile up past a layer. A metal complex's saddle is raised as its reactants are, and any other by the mean of its two sides. There are no hydrogen bonds between unlike species, so NH3 and H2O are hindered too much. In 5678 of our rev-vdW-DF2 calculations of a fragment or a saddle in a layer of another, made after this rule was chosen, the mean rise was 0.52 eV, and 0.80 eV by this rule, whose mean error was 0.50 eV (77% of the rises' mean size). 40% of those layers were of O, CO, Cl or F, and 75% on pure metals. A full layer can jam, since a step's products need their whole size in it, which can give a false lack of growth. Growth can be very sensitive to those sizes: making one residue 7% smaller cut one cycle's a hundredfold, and giving fragments that differ only in H their own sizes, in place of one, moved some onsets by over 200 K, in several functionals alike. The model also assumes that H crowds only H, that bare metal atoms crowd only each other, that a co-reactant's own O, N, halogen, Si, B, Al or Zn species crowd only each other (but for O beside a halide or oxide precursor), and that all the rest crowd each other. In DFT's layers those groups do crowd each other. The assumption stands in for a real layer's defects and for reactions on top of it, so the groups' amounts can add up to more than a real face holds. One further run has a single group."}, "checks_against_measurements": ["This model missed our pass mark against published processes (70% of each outcome right, and temperatures within 50 K, better than guessing their median and 75% in order). So did an earlier version, whose cases guided its changes. It ran at its own doses, on flat faces, and is fitted to no case, but wasn't built blind to any. Growth counted, self-limited or not, at any temperature that the paper tried, unless one foreign solid stayed favoured. The figures are rev-vdW-DF2's. Its new cases are too few for a pass. Of 6 processes that grew the metal, it grew it in 3, but all of those are just old cases with one more dose. In 6 that grew an oxide or a nitride, it grew no metal, but nothing else either. For 7 precursors, its temperatures of decomposition were a mean 219 K from the published ones (42% of the absolute temperature; +162 K with its sign), or 120 K (23%; +40 K) if their carbon can become graphite, against 85 K for guessing their median. Many of the published ones are only upper bounds, and one is disputed. On the old cases, which are no test of the changes, it grew the metal in 19 of the 24 that did (RPBE in 4, and rev-vdW-DF2 in 2 if every adsorbate crowds every other), and wrongly in 3 of the 11 that didn't. It was off by 78 K (16%; +58 K) in 18 lowest reported temperatures of growth, against 47 K for guessing, and by 267 K (50%; +255 K) in 8 of decomposition, or 126 K (24%; +37 K) with graphite, against 86 K. Temperatures outside 50 to 650 °C count as those ends, and without graphite 9 of the 15 precursors didn't decompose below 650 °C. Most of the processes that grew the metal burn the ligands of Ru, Rh or Ir, and none confirms the model's growth from a chloride, or of a silicide or an aluminide.", "The model also missed our pass mark on published processes for Co, Cu, Ni, Pt, W and four nitrides, with no silicide or aluminide among them. They were listed beforehand, but the model was then changed after runs on closely related cycles, and a few weren't calculated. In rev-vdW-DF2 it grew the metal in 13 of 15 that did (7 if every adsorbate crowds every other, and 4 in RPBE), though two of those were only a Cu precursor's own decomposition. The count stayed at 13 until more of nitrogen's steps were added, which made it 14, but that came after these results had been seen, so the gain is no test. It grew the metal in just 2 of 12 more that had been set aside as poorer tests. It grew a conducting nitride in 2 of 10 that did, and only from 450 °C. Of 28 that gave an oxide, another nitride or nothing, it wrongly grew the conductor in 11 (4 with that crowding), and nothing in 14. With O₂ or O₃ as the only co-reactant, all 12 processes of Co, Cu, Ni and W really gave oxides, but it gave the metal in 7. It was off by a mean 122 K (23% of the absolute temperature; +89 K with its sign) in 11 lowest reported temperatures of growth, most of all on the nitrides, against 79 K for guessing their median. In 11 temperatures of decomposition, many only bounds and none on Cu or Ni, it was off by 264 K (51%; +264 K), or 135 K (26%; +84 K) with graphite, against 66 K. Those figures count as 650 °C the 2 that didn't grow below that, and the 7 that didn't decompose (1 with graphite).", "Against the tabulated enthalpies of 26 whole reactions of 12 precursors (halides, carbonyls and RuO₄), for each molecule of precursor, the mean absolute error was 1.57 eV (47% of the mean size) in rev-vdW-DF2, 1.59 (47%) in r²SCAN+rVV10, 1.94 (57%) in optB88-vdW and 1.76 (52%) in RPBE. Every one was too far uphill in every method, so the methods' spread doesn't show this error. VASP repeated three of them in all but RPBE, and was a further 0.05 to 0.36 eV uphill (2% to 13% of the error). In rev-vdW-DF2, 93 differences between them of over 0.3 eV (5.1 on average) were 15% off, and 95% had the right sign. So rev-vdW-DF2 missed our pass mark (0.5 eV and 15%). For 3 that burn two precursors' ligands, the mean absolute error was 5.53 eV (8.9% of the mean size) in rev-vdW-DF2, 4.46 (7.1%) in r²SCAN+rVV10, 5.67 (9.1%) in optB88-vdW and 4.88 (7.8%) in RPBE. So rev-vdW-DF2 missed our pass mark (the same).", "Against 15 barriers of small molecules on Ru, Rh, Ir and NiAl, derived from measurements (three are those of functionals that match molecular beams, one of them RPBE), the mean absolute error was 0.41 eV (46% of the mean size) in rev-vdW-DF2, 0.50 (55%) in r²SCAN+rVV10, 0.35 (39%) in optB88-vdW and 0.16 (18%) in RPBE. On average rev-vdW-DF2 put the 7 from the gas 0.56 eV (77%) too low, the 5 splittings on the surface 0.29 eV (31%) too low and the 3 recombinations 0.28 eV (22%) too high. In rev-vdW-DF2, 29 differences between them of over 0.2 eV (0.87 on average) were 58% off, and 86% had the right sign. So rev-vdW-DF2 missed our pass mark (0.2 eV and 25%, with differences under 50% off and 85% right in sign). RPBE met it. Trends between faces are barely tested. No measured case had a halogen, a precursor or a large ligand, or was on Mo or a silicide.", "Against 9 binding energies of H, O and small molecules on Ru, Rh and Ir, derived from measurements, the mean absolute error was 0.33 eV (29% of the mean size) in rev-vdW-DF2, 0.49 (43%) in r²SCAN+rVV10, 0.33 (29%) in optB88-vdW and 0.29 (25%) in RPBE. In rev-vdW-DF2, all of them were too strong. RPBE's error is mostly that of NH₃ and two alkanes, which it binds too weakly or not at all. In rev-vdW-DF2, 7 differences between them of over 0.2 eV (0.61 on average) were 25% off, and 100% had the right sign. So rev-vdW-DF2 missed our pass mark (0.2 eV and 25%, with differences under 50% off and 85% right in sign). Trends between faces are barely tested. No measured case had a halogen, a precursor or a large ligand, or was on Mo or a compound."], "this_network": {"fragments": 31, "steps": {"with a saddle": 37, "with no saddle on their lowest proposed path": 1, "with an estimated top": 4, "dropped, since a fragment of theirs falls apart by itself": 1}, "layers": 7}, "how_steps_are_given": "Each functional's list is the reaction energy and the barrier (electronic, in eV), and log10 of the rate constant per second at 200, 300 and 400 °C. All are for the bare face, and count from reactants that lie apart, so crowding changes them. A rate is the constant times each reactant's coverage, and a landing's is for one site at its dose's pressure. The bonds and the prefactor are rev-vdW-DF2's, and the prefactor goes with the electronic barrier at 300 °C. The lists of fastest steps rank only scissions, chosen transfers and desorption, and not additions or most other reverse steps, which may be faster.", "cycle": {"simulation": "rev-vdW-DF2's at 425 °C", "outcome": "self-limited growth", "its last cycle's balance for each Ti atom, to two figures, without traces but with side reactions, which an endless supply of gas can make huge": "38 TiF4(g) + 7.4 Si3H8(g) → TiSi2(s) + 36 TiF3(g) + 20 SiF2(g) + 30 H2(g)", "doubt": "For its gases to leave at 425 °C, the model's crowding has to weaken their binding: TiF3's by at least 1.3 eV. On a real face they may stay, or react in another way.", "route": "One closed route along that cycle's net flows, for one unit of TiSi2. Others run beside it, so its net reaction needn't be the balance.", "net": {"reaction": "TiF4(g) + 4/3 Si3H8(g) → TiSi2(s) + 2 SiF2(g) + 16/3 H2(g)", "electronic energy, and free energy at 200, 300 and 400 °C with each gas at 1 bar, in eV": {"rev-vdW-DF2": [-1.69, -2.23, -2.78], "r²SCAN+rVV10": [1.95, -0.96, -1.51, -2.05], "optB88-vdW": [1.64, -1.27, -1.81, -2.36], "RPBE": [2.08, -0.83, -1.92]}, "by_other_methods": {"about": "Enthalpy at 298 K, partly from measurement. The gases and the solid's free atoms are in each method, in Gaussians, with rev-vdW-DF2's vibrations. The atoms condense by their elements' measured enthalpies of sublimation (CRC Handbook, 2000), and a compound forms from its elements in rev-vdW-DF2. It has no spin–orbit coupling, whose lowering of a heavy atom would put deposition further downhill. No rate or simulation uses it. Against the tabulated enthalpies of 12 reductions of gaseous halides and oxides by H₂, the mean absolute error was 0.46 eV (20% of the mean size) in ωB97M-V, 0.55 (23%) in ωB97M(2) and 0.35 (15%) in CCSD(T). So ωB97M-V missed our pass mark (0.5 eV and 15%). On the 26 reactions by which the slabs' methods were checked, the mean absolute error was 0.72 eV (21% of the mean size) in ωB97M-V, 0.85 (25%) in ωB97M(2) and 0.32 (9.4%) in CCSD(T). On the 3 that burn ligands, the mean absolute error was 1.68 eV (2.7% of the mean size) in ωB97M-V, 1.68 (2.7%) in ωB97M(2) and 0.32 (2.1%) in CCSD(T) (on the 1 that gave a value). No scored case had Rh or Ir.", "enthalpy_at_25_°C_eV": {"CCSD(T)": 0.29, "ωB97M-V": 0.05, "ωB97M(2)": 0.39}}}, "doses": [{"dose": "TiF4", "sum": "TiF4(g) + 1/2 Si* → TiF3* + 1/2 SiF2(g)", "steps": [{"step": "TiF4(g) → TiF4*", "rev-vdW-DF2": [-2.57, 0.0, 3.9, 3.8, 3.8], "r²SCAN+rVV10": [-2.91, 0.0, 3.9, 3.8, 3.8], "optB88-vdW": [-2.68, 0.0, 3.9, 3.8, 3.8], "RPBE": [-1.59, 0.0, 3.9, 3.8, 3.8]}, {"step": "TiF4* → TiF3* + F*", "rev-vdW-DF2": [-0.86, 0.3, 9.7, 10.3, 10.6], "r²SCAN+rVV10": [-0.86, 0.36, 9.1, 9.8, 10.2], "optB88-vdW": [-0.87, 0.31, 9.6, 10.2, 10.6], "RPBE": [-0.91, 0.21, 10.7, 11.1, 11.3], "bonds_at_the_saddle": "Ti–F 3.04 Å", "log10_prefactor": 12.9}, {"step": "Si* + F* → SiF*", "times": "1/2", "rev-vdW-DF2": [0.88, 0.99, 1.7, 3.5, 4.8], "r²SCAN+rVV10": [0.81, 0.97, 1.9, 3.7, 5.0], "optB88-vdW": [0.91, 1.02, 1.4, 3.3, 4.6], "RPBE": [0.87, 0.99, 1.7, 3.5, 4.8], "bonds_at_the_saddle": "F–Si 1.67 Å", "log10_prefactor": 12.2}, {"step": "SiF* + F* → SiF2*", "times": "1/2", "rev-vdW-DF2": [0.36, 0.4, 8.0, 8.8, 9.3], "r²SCAN+rVV10": [0.29, 0.38, 8.3, 9.0, 9.5], "optB88-vdW": [0.37, 0.42, 7.8, 8.6, 9.2], "RPBE": [0.43, 0.47, 7.3, 8.1, 8.8], "bonds_at_the_saddle": "F–Si 2.11 Å", "log10_prefactor": 12.3}, {"step": "SiF2* → SiF2(g)", "times": "1/2", "rev-vdW-DF2": [2.49, 2.49, -8.6, -4.1, -1.0], "r²SCAN+rVV10": [2.98, 2.98, -13.8, -8.4, -4.7], "optB88-vdW": [2.43, 2.43, -7.9, -3.6, -0.6], "RPBE": [1.97, 1.97, -3.0, 0.5, 2.9], "log10_prefactor": 17.8}]}, {"dose": "Si3H8", "sum": "TiF3* + 4/3 Si3H8(g) → TiSi2(s) + 3/2 SiF2(g) + 16/3 H2(g) + 1/2 Si*", "steps": [{"step": "Si3H8(g) → Si3H8*", "times": "4/3", "rev-vdW-DF2": [-2.23, 0.0, 4.9, 4.9, 4.8], "r²SCAN+rVV10": [-2.44, 0.0, 4.9, 4.9, 4.8], "optB88-vdW": [-1.89, 0.0, 4.9, 4.9, 4.8], "RPBE": [-0.68, 0.0, 4.9, 4.2, 3.4]}, {"step": "Si3H8* → SiH3SiHSiH3* + H*, with no saddle by assumption", "times": "4/3", "note": "Many starts of Si3H8* fell apart as they relaxed on the learned potential PET-MAD, so the simulation lets it split and rejoin with no saddle, beside any path that has one. DFT didn't test that.", "reaction_energy_eV": {"rev-vdW-DF2": -0.62, "r²SCAN+rVV10": -0.6, "optB88-vdW": -0.65, "RPBE": -0.61}}, {"step": "SiH3SiHSiH3* → SiH3SiH* + SiH3*", "times": "4/3", "rev-vdW-DF2": [-0.83, 0.06, 12.2, 12.3, 12.4], "r²SCAN+rVV10": [-0.87, 0.05, 12.3, 12.4, 12.4], "optB88-vdW": [-0.72, 0.06, 12.1, 12.2, 12.3], "RPBE": [-0.83, 0.06, 12.1, 12.2, 12.3], "bonds_at_the_saddle": "Si–Si 2.72 Å", "log10_prefactor": 12.8}, {"step": "TiF3* → TiF2* + F*", "rev-vdW-DF2": [-0.05, 1.04, 1.6, 3.5, 4.9], "r²SCAN+rVV10": [0.02, 0.3, 2.5, 4.0], "optB88-vdW": [-0.06, 1.03, 1.7, 3.6, 5.0], "RPBE": [0.02, 1.04, 1.6, 3.6, 4.9], "bonds_at_the_saddle": "Ti–F 3.78 Å", "log10_prefactor": 12.7}, {"step": "SiH3SiH* → SiH3* + SiH*", "times": "4/3", "rev-vdW-DF2": [-0.61, 0.08, 11.8, 12.0, 12.1], "r²SCAN+rVV10": [-0.71, 0.09, 11.8, 11.9, 12.0], "optB88-vdW": [-0.67, 0.09, 11.8, 11.9, 12.0], "RPBE": [-0.66, 0.12, 11.4, 11.6, 11.8], "bonds_at_the_saddle": "Si–Si 3.07 Å", "log10_prefactor": 12.7}, {"step": "TiF2* → TiF* + F*", "rev-vdW-DF2": [0.96, 1.18, 0.2, 2.4, 3.9], "r²SCAN+rVV10": [0.97, 1.09, 1.1, 3.2, 4.6], "optB88-vdW": [0.93, 1.11, 0.9, 3.0, 4.4], "RPBE": [0.85, 1.21, -0.1, 2.1, 3.7], "bonds_at_the_saddle": "Ti–F 3.19 Å", "log10_prefactor": 12.8}, {"step": "TiF* → Ti* + F*", "rev-vdW-DF2": [0.51, -0.1, 2.2, 3.9], "r²SCAN+rVV10": [0.65, -1.5, 1.1, 2.9], "optB88-vdW": [0.52, 0.2, 2.5, 4.0], "RPBE": [0.49, 0.8, 2.9, 4.5], "bonds_at_the_saddle": "Ti–F 3.61 Å", "log10_prefactor": 13.2}, {"step": "SiH3* → SiH2* + H*", "times": "8/3", "rev-vdW-DF2": [-0.07, 0.37, 9.9, 10.6, 11.0], "r²SCAN+rVV10": [-0.07, 0.4, 9.7, 10.3, 10.8], "optB88-vdW": [-0.06, 0.36, 10.0, 10.7, 11.1], "RPBE": [-0.03, 0.41, 9.5, 10.2, 10.7], "bonds_at_the_saddle": "Si–H 2.75 Å", "log10_prefactor": 13.8}, {"step": "SiH2* → SiH* + H*", "times": "8/3", "rev-vdW-DF2": [0.02, 0.31, 10.5, 11.0, 11.4], "r²SCAN+rVV10": [0.13, 0.35, 10.1, 10.7, 11.1], "optB88-vdW": [0.03, 0.34, 10.2, 10.7, 11.2], "RPBE": [0.09, 0.32, 10.4, 10.9, 11.3], "bonds_at_the_saddle": "Si–H 2.15 Å", "log10_prefactor": 13.7}, {"step": "SiH* → Si* + H*", "times": "4", "rev-vdW-DF2": [-0.06, 0.19, 11.5, 11.9, 12.1], "r²SCAN+rVV10": [-0.04, 0.22, 11.2, 11.6, 11.8], "optB88-vdW": [-0.04, 0.22, 11.2, 11.6, 11.8], "RPBE": [-0.04, 0.19, 11.6, 11.9, 12.1], "bonds_at_the_saddle": "Si–H 1.98 Å", "log10_prefactor": 13.5}, {"step": "Si* + F* → SiF*", "times": "3/2", "values": "as above"}, {"step": "SiF* + F* → SiF2*", "times": "3/2", "values": "as above"}, {"step": "SiF2* → SiF2(g)", "times": "3/2", "values": "as above"}, {"step": "2 H* → H2*", "times": "16/3", "rev-vdW-DF2": [0.09, 0.53, 7.7, 8.7, 9.4], "r²SCAN+rVV10": [0.08, 0.51, 8.0, 8.9, 9.5], "optB88-vdW": [0.07, 0.58, 7.2, 8.2, 9.0], "RPBE": [0.02, 0.5, 8.0, 8.9, 9.6], "bonds_at_the_saddle": "H–H 1.12 Å", "log10_prefactor": 13.3}, {"step": "H2* → H2(g)", "times": "16/3", "rev-vdW-DF2": [0.39, 0.39, 10.4, 10.9, 11.3], "r²SCAN+rVV10": [0.43, 0.43, 9.9, 10.5, 11.0], "optB88-vdW": [0.38, 0.38, 10.4, 11.0, 11.3], "RPBE": [0.17, 0.17, 12.7, 12.8, 12.9], "log10_prefactor": 14.3}, {"step": "Ti* → Ti(s)", "reaction_energy_eV": {"rev-vdW-DF2": -0.28, "r²SCAN+rVV10": -0.21, "optB88-vdW": -0.27, "RPBE": -0.27}}, {"step": "1/2 Ti(s) + Si* → 1/2 TiSi2(s)", "times": "2", "reaction_energy_eV": {"rev-vdW-DF2": -0.21, "r²SCAN+rVV10": -0.22, "optB88-vdW": -0.13, "RPBE": -0.18}}]}]}, "competing_reactions": {"fastest_steps_of_each_reactant_and_ligand": {"TiF4*": [{"step": "TiF4* → TiF3* + F*", "values": "as above"}, {"step": "TiF4* + Si* → TiF3* + SiF*", "rev-vdW-DF2": [0.02, 0.97, 2.8, 4.6, 5.8], "r²SCAN+rVV10": [-0.05, 1.1, 1.3, 3.4, 4.8], "optB88-vdW": [0.04, 0.97, 2.8, 4.6, 5.8], "RPBE": [-0.05, 0.96, 2.9, 4.6, 5.9], "bonds_at_the_saddle": "Ti–F 3.51 Å, F–Si 2.34 Å", "log10_prefactor": 13.1}, {"step": "TiF4* + SiH3* → TiF3* + SiH3F*", "rev-vdW-DF2": [0.17, 1.11, 0.9, 3.1, 4.6], "r²SCAN+rVV10": [0.23, 1.28, -0.9, 1.6, 3.3], "optB88-vdW": [0.16, 1.04, 1.7, 3.8, 5.2], "RPBE": [0.17, 1.14, 0.6, 2.8, 4.4], "bonds_at_the_saddle": "Ti–F 3.41 Å, F–Si 2.32 Å", "log10_prefactor": 12.9}, {"step": "TiF4* → TiF4(g)", "rev-vdW-DF2": [2.57, 2.57, -10.0, -5.4, -2.2], "r²SCAN+rVV10": [2.91, 2.91, -13.7, -8.5, -4.8], "optB88-vdW": [2.68, 2.68, -11.2, -6.4, -3.1], "RPBE": [1.59, 1.59, 0.4, 3.1, 5.1], "log10_prefactor": 17.1}], "Si3H8*": [{"step": "Si3H8* → SiH3SiH2SiH2* + H*", "rev-vdW-DF2": [-0.61, 0.12, 13.0, 13.1, 13.1], "r²SCAN+rVV10": [-0.5, 0.28, 11.3, 11.7, 12.0], "optB88-vdW": [-0.65, 0.09, 13.0, 13.1, 13.1], "RPBE": [-0.66, 0.11, 13.0, 13.1, 13.1], "bonds_at_the_saddle": "Si–H 1.93 Å", "log10_prefactor": 14.1}, {"step": "Si3H8* → SiH3SiHSiH3* + H*, with no saddle by assumption", "values": "as above"}, {"step": "Si3H8* → SiH3SiHSiH3* + H*", "rev-vdW-DF2": [-0.62, 0.12, 12.1, 12.3, 12.5], "r²SCAN+rVV10": [-0.6, 0.14, 11.9, 12.1, 12.3], "optB88-vdW": [-0.65, 0.11, 12.2, 12.4, 12.6], "RPBE": [-0.61, 0.12, 12.1, 12.3, 12.5], "bonds_at_the_saddle": "Si–H 2.16 Å", "log10_prefactor": 13.4}, {"step": "Si3H8* → Si3H8(g)", "rev-vdW-DF2": [2.23, 2.23, -4.1, 0.1, 3.0], "r²SCAN+rVV10": [2.44, 2.44, -6.4, -1.8, 1.4], "optB88-vdW": [1.89, 1.89, -0.5, 3.1, 5.5], "RPBE": [0.68, 0.68, 12.4, 13.1, 13.1], "log10_prefactor": 19.7}]}, "the_precursor_alone": {"about": "One dose and purge of the precursor on the clean face at 400 °C, in rev-vdW-DF2's simulation.", "gases_given_off_less_taken_up_per_nm2": {"TiF4(g)": -4.8, "SiF2(g)": 2.4, "TiF3(g)": 0.71, "SiF4(g)": 0.0089}, "left_on_each_nm2": {"TiF3*": 4.1, "Si*": 2.8, "TiF2*": 0.083}, "doubt": "For its gases to leave at 400 °C, the model's crowding has to weaken their binding: TiF3's by at least 1.4 eV. On a real face they may stay, or react in another way.", "one_of_its_routes": "1/2 TiSi2(s) + TiF4(g) → 1/2 TiSi(s) + TiF3* + 1/2 SiF2(g)", "steps": [{"step": "TiF4(g) → TiF4*", "values": "as above"}, {"step": "TiF4* → TiF3* + F*", "values": "as above"}, {"step": "TiSi2(s) → TiSi(s) + Si*", "times": "1/2", "reaction_energy_eV": {"rev-vdW-DF2": -0.51, "r²SCAN+rVV10": -0.6, "optB88-vdW": -0.61, "RPBE": -0.53}}, {"step": "Si* + F* → SiF*", "times": "1/2", "values": "as above"}, {"step": "SiF* + F* → SiF2*", "times": "1/2", "values": "as above"}, {"step": "SiF2* → SiF2(g)", "times": "1/2", "values": "as above"}]}, "by_thermodynamics": {"about": "Each reactant's most favourable overall reaction by itself or with the film, whatever its rate, among the calculated solids and this network's gases, by rev-vdW-DF2's free energy at 300 °C.", "TiF4": {"reaction": "2 TiSi2(s) + TiF4(g) → 3 TiSi(s) + SiF4(g)", "electronic energy, and free energy at 200, 300 and 400 °C with each gas at 1 bar, in eV": {"rev-vdW-DF2": [-0.56, -0.35, -0.31, -0.28], "r²SCAN+rVV10": [-1.02, -0.81, -0.77, -0.74], "optB88-vdW": [-0.76, -0.55, -0.51, -0.48], "RPBE": [-0.28, -0.07, -0.03, 0.01]}, "agreement": "The functionals agree on the sign at 300 °C, where they differ by up to 0.74 eV, or 183% of its mean size."}, "Si3H8": {"reaction": "Si3H8(g) → 3 Si(s) + 4 H2(g)", "electronic energy, and free energy at 200, 300 and 400 °C with each gas at 1 bar, in eV": {"rev-vdW-DF2": [-0.87, -2.29, -2.55, -2.82], "r²SCAN+rVV10": [-0.72, -2.15, -2.41, -2.68], "optB88-vdW": [-0.78, -2.2, -2.47, -2.74], "RPBE": [-0.21, -1.63, -1.89, -2.16]}, "agreement": "The functionals agree on the sign at 300 °C, where they differ by up to 0.66 eV, or 28% of its mean size."}}, "decomposition_in_the_gas": {"method": "Single points in Gaussian bases in our DFT code, on PBE0-D3(BJ) structures, for the single steps that a search with the learned potential OrbMol-v2 found likeliest. Saddles have transition-state theory's rates, and bonds that break without one a ceiling, from rejoining at every collision. The rates are for 10 Pa of the vapour in 100 Pa of N2, and are forward ones alone, so less is lost where the products rejoin. Surfaces, chains and routes of several steps aren't counted, and can be far faster. Against 5 measured rates of silanes' and aluminium alkyls' eliminations at high pressure, the rates were off by a mean factor of 18.1 in ωB97M-V, 19.8 in PBE0-D3(BJ) and 86.0 in r²SCAN-D4. As free-energy barriers, in ωB97M-V, 8 differences between them of over 0.2 eV (0.68 on average) were 29% off, and 100% had the right sign. So ωB97M-V missed our pass mark (tenfold, with differences under 50% off and 85% right in sign). No transition metal's rate was checked, nor the slowing at low pressure. These rates aren't in the simulation.", "TiF4": {"fastest_at_400_°C": "TiF4 → TiF3 + F", "log10 of a ceiling on the calculated channels' forward rate per second at 200, 300 and 400 °C": {"ωB97M-V": [-42.3, -32.2, -25.2], "PBE0-D3(BJ)": [-42.5, -32.3, -25.3], "r²SCAN-D4": [-46.8, -35.9, -28.3], "ωB97M(2)": [-43.5, -33.2, -26.0], "CCSD(T)": [-43.4, -33.1, -26.0]}}, "Si3H8": {"fastest_at_400_°C": "Si3H8 → SiH3SiH + SiH4", "log10 of a ceiling on the calculated channels' forward rate per second at 200, 300 and 400 °C": {"ωB97M-V": [-6.4, -2.3, 0.6], "PBE0-D3(BJ)": [-8.8, -4.2, -1.2], "r²SCAN-D4": [-8.9, -4.2, -1.1], "ωB97M(2)": [-6.9, -2.7, 0.2], "CCSD(T)": [-7.0, -2.7, 0.2]}}}}, "simulated_growth": {"about": "Simulated every 25 °C. Growth is the metal's atoms a nm² in the last cycle, and counts from 0.15. It's unlimited, as in chemical vapour deposition, if it's over 30 or if a dose of the precursor by itself still deposits over a quarter as much after 200 to 1,900 s of it, on the shared steps, which lack any traps or routes that this cycle's add. That deposit may then still be changing, by tenfold or more. What one reactant deposits otherwise is named at about that share, and etching is a net loss of the metal. Such rates assume an endless supply of gas. Self-limited growth needn't be saturated, since the cycle may clear the residues that stop a reactant by itself. A window is where growth is self-limited, the metal's share of the deposit is within 9 at.% of the film's, the precursor doesn't go on depositing with its residues, and no foreign solid is named. One is named only if it's favoured at the end of every dose (in unlimited growth, of the precursor's), among the elements and the incomplete set of compounds, nearly all binary, that were calculated. The face also has to hold over one atom a nm² of each of its foreign elements, even if only in whole ligands, so a solid may be favoured within a window too. Of several, the one that gains most for each of its atoms is named, though another may be more stable. All four functionals put every checked deposition from a halide, a carbonyl or RuO4 too far uphill, by about half of its enthalpy's mean size, so a lack of growth, or etching, may be false even where they agree.", "doubt": "TiF3 leaves as fast as its vapour pressure in the model allows at 275 to 325 °C in rev-vdW-DF2; 375 to 475 °C in r²SCAN+rVV10; 325 to 400 °C in optB88-vdW. That rate is an upper bound, and the pressure can be several powers of ten off, so any etching, onset or end of growth there is unsure. Whether the film grows up to 400 °C in rev-vdW-DF2 is reversed if a metal atom can join or leave the film with one halogen, as at a kink. Whether rev-vdW-DF2 has a window rests on which adsorbates are assumed to crowd each other.", "rev-vdW-DF2": {"outcomes": {"50 to 400 °C": "no growth of TiSi2", "425 to 475 °C": "self-limited growth", "500 to 575 °C": "self-limited growth; a dose converts or removes nearly all of the main solid within reach, so the amounts may depend on that assumed depth", "600 to 650 °C": "etching; a dose converts or removes nearly all of the main solid within reach, so the amounts may depend on that assumed depth"}, "°C": [100, 150, 200, 250, 300, 350, 400], "Ti in a cycle": [0, 0, 0, 0, 0, 0, 0.028], "Si in a cycle": [0, 0, 0, 0, 0, 0, 0.057], "Ti from the precursor alone": [0, 0, 0, 0, 0, -0.0076, -0.11], "at_400_°C_where_the_cycles_give_no_growth": {"left_on_each_nm2": {"Si*": 14, "TiF2*": 2.1, "TiF3*": 2.0, "F*": 0.054}, "most_limiting_step": "TiF* → Ti* + F*, in the dose and purge of Si3H8. Made ten times faster both ways, it raises the growth a few cycles later from 0.028 to 0.21, the most of 18 tried that pile up no residue. Over the last 20 of 200 more cycles the mean growth is 0.21 with that haste, and 0.028 without. It makes a bare adatom, which real growth may not need."}}, "r²SCAN+rVV10": {"outcomes": {"50 to 475 °C": "no growth of TiSi2", "500 °C": "self-limited growth", "525 to 575 °C": "self-limited growth; a dose converts or removes nearly all of the main solid within reach, so the amounts may depend on that assumed depth", "600 to 650 °C": "etching; a dose converts or removes nearly all of the main solid within reach, so the amounts may depend on that assumed depth"}, "°C": [100, 150, 200, 250, 300, 350, 400], "Ti in a cycle": [0, 0, 0, 0, 0, 0, 0], "Si in a cycle": [0, 0, 0, 0, 0, 0, 0], "Ti from the precursor alone": [0, 0, 0, 0, 0, 0, -0.046], "at_400_°C_where_the_cycles_give_no_growth": {"left_on_each_nm2": {"Si*": 14, "TiF3*": 3.8, "TiF2*": 0.34}, "most_limiting_step": "TiF* → Ti* + F*, in the dose and purge of Si3H8. Made ten times faster both ways, it raises the growth a few cycles later from 0.00014 to 0.0013, the most of 22 tried that pile up no residue. Over the last 20 of 200 more cycles the mean growth is 0.0013 with that haste, and 0.00014 without. It makes a bare adatom, which real growth may not need."}}, "optB88-vdW": {"outcomes": {"50 to 400 °C": "no growth of TiSi2", "425 °C": "self-limited growth", "450 to 525 °C": "self-limited growth; a dose converts or removes nearly all of the main solid within reach, so the amounts may depend on that assumed depth", "550 °C": "no growth of TiSi2; a dose converts or removes nearly all of the main solid within reach, so the amounts may depend on that assumed depth", "575 to 650 °C": "etching; a dose converts or removes nearly all of the main solid within reach, so the amounts may depend on that assumed depth"}, "°C": [100, 150, 200, 250, 300, 350, 400], "Ti in a cycle": [0, 0, 0, 0, 0, 0, 0.047], "Si in a cycle": [0, 0, 0, 0, 0, 0, 0.093], "Ti from the precursor alone": [0, 0, 0, 0, 0, -0.026, -0.14], "at_400_°C_where_the_cycles_give_no_growth": {"left_on_each_nm2": {"Si*": 14, "TiF3*": 2.3, "TiF2*": 1.8, "F*": 0.056}, "most_limiting_step": "TiF* → Ti* + F*, in the dose and purge of Si3H8. Made ten times faster both ways, it raises the growth a few cycles later from 0.047 to 0.29, the most of 18 tried that pile up no residue. Over the last 20 of 200 more cycles the mean growth is 0.29 with that haste, and 0.047 without. It makes a bare adatom, which real growth may not need."}}, "RPBE": {"outcomes": {"50 to 350 °C": "no growth of TiSi2", "425 °C": "self-limited growth; a dose converts or removes nearly all of the main solid within reach, so the amounts may depend on that assumed depth", "450 °C": "no growth of TiSi2; a dose converts or removes nearly all of the main solid within reach, so the amounts may depend on that assumed depth", "475 to 650 °C": "etching; a dose converts or removes nearly all of the main solid within reach, so the amounts may depend on that assumed depth"}, "°C": [100, 150, 200, 250, 300, 350, 400], "Ti in a cycle": [0, 0, 0, 0, 0, 0.062, 1.1], "Si in a cycle": [0, 0, 0, 0, 0, 0.12, 2.1], "Ti from the precursor alone": [0, 0, 0, 0, -0.011, -0.092, "etches all within reach"], "at_350_°C_where_the_cycles_give_no_growth": {"left_on_each_nm2": {"Si*": 14, "TiF3*": 1.9, "TiF2*": 1.2, "F*": 0.13}, "most_limiting_step": "TiF* → Ti* + F*, in the dose and purge of Si3H8. Made ten times faster both ways, it raises the growth a few cycles later from 0.062 to 0.33, the most of 17 tried that pile up no residue. Over the last 20 of 200 more cycles the mean growth is 0.33 with that haste, and 0.062 without. It makes a bare adatom, which real growth may not need."}}}, "one_simulated_cycle": {"about": "Cycle 3 of rev-vdW-DF2's simulation at 425 °C, on each nm². Only the largest amounts are given.", "doses": [{"dose": "TiF4", "gases_given_off_less_taken_up": {"TiF4(g)": -8.6, "TiF3(g)": 8.4, "SiF2(g)": 3.4}, "left_after_its_purge": {"Si*": 10, "TiF3*": 3.8, "TiF2*": 0.37}, "change_in_solids": {"TiSi2(s)": -0.11, "TiSi(s)": 0.07}}, {"dose": "Si3H8", "gases_given_off_less_taken_up": {"H2(g)": 6.8, "Si3H8(g)": -1.7, "SiF2(g)": 1.3}, "left_after_its_purge": {"Si*": 14, "TiF2*": 2.4, "TiF3*": 1.6, "F*": 0.08}, "change_in_solids": {"TiSi2(s)": 0.34, "TiSi(s)": -0.07}}]}, "simulated_window_up_to_400_°C": {"rev-vdW-DF2": "none", "r²SCAN+rVV10": "none", "optB88-vdW": "none", "RPBE": "375 to 400 °C", "agreement": "The functionals disagree on whether there is one.", "rev-vdW-DF2, if every adsorbate crowds every other": "400 °C", "rev-vdW-DF2, if a metal atom can join or leave the film with one halogen, as at a kink": "300 to 400 °C"}}